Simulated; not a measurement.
{"formula": "CaEu4F10", "space_group": "Immm", "property": "orbital make-up of the electronic states", "method": {"name": "r²SCAN, with Löwdin's projections of the states", "program": "our DFT code", "known_error": "In our tests on 61 crystals, our DFT code and VASP agreed within 0.05 eV on a centre and 1 point on a share nine times in ten, but another choice of orbitals often changes a share by 10 to 60% of itself, and typically moves a centre by 0.1 eV, or by 0.3 for an early metal's d and 0.7 for a metal's p."}, "notes": ["Our DFT code projects the states on free atoms' orbitals, made orthogonal by Löwdin's method, and our own script averages over energy, so counts and shares are approximate.", "A shell's centre is the mean energy of the middle 80% of its filled states, over all its element's atoms, and its marks are the means around their 10% and 90% points. Its count includes its share of the bonds, so a formally empty shell has one too.", "What a shell has below the lowest energy that is counted, as in the 2s bands of N, O and F, is left out, so its count can be short.", "Energies are from the valence-band top, and states are counted down to −12 eV. A shell may have gaps between its marks, so its centre is a mean and needn't be a level. Weight in a distant band can pull a mark far out, and the centre too.", "The shares of the highest filled and the lowest empty state are means over any states that are degenerate with them. Those within 0.3 eV can differ, since a flatter band nearby can outweigh that state.", "The empty d shell of Ca is projected on for the shares, and not for the counts.", "The d shells of Ca and Eu are wide enough to take in part of the neighbours' states, so their weight in the filled states can be too high.", "These states are calculated without spin–orbit coupling, which would split Eu 4f.", "The remaining notes are on the crystal's structure and ground state.", "r²SCAN can make the volume of a compound of divalent Eu 5% too small.", "r²SCAN puts europium's filled 4f states too high, so the real gap may be much wider than r²SCAN's.", "r²SCAN can choose the wrong magnetic order, or give one to a crystal that really has none."], "caution": "Some of these results are doubtful; see the notes after them.", "values": {"filled_shells": {"Eu 5d": {"electrons_per_atom": 0.6, "centre_eV": -8.38, "lower_mark_eV": -8.9, "upper_mark_eV": -7.1}, "Eu 4f": {"electrons_per_atom": 7.0, "centre_eV": -0.16, "lower_mark_eV": -0.3, "upper_mark_eV": -0.1}, "F 2p": {"electrons_per_atom": 5.6, "centre_eV": -7.94, "lower_mark_eV": -8.7, "upper_mark_eV": -7.2}}, "shares_within_0.3_eV_of_the_valence_band_top_percent": {"Eu 4f": 99, "F 2p": 1}, "shares_within_0.3_eV_of_the_conduction_band_bottom_percent": {"Eu 5d": 2, "F 2p": 2, "Eu 4f": 1, "the rest": 95}, "shares_of_the_highest_filled_state_percent": {"Eu 4f": 98, "F 2p": 2}, "shares_of_the_lowest_empty_state_percent": {"Eu 4f": 3, "Eu 5d": 1, "the rest": 96}, "other_spins_edge_below_the_valence_band_top_eV": 7.04, "other_spins_edge_above_the_conduction_band_bottom_eV": 0.44, "top_and_bottom_have_opposite_spins": false}, "structure": {"cell": {"a": 4.057, "b": 5.744, "c": 20.247}, "sites": [["Ca", "2a", 0, 0, 0], ["Eu", "4i", 0, 0, 0.1982], ["Eu", "4i", 0, 0, 0.403], ["F", "4h", 0, 0.2665, 0.5], ["F", "8l", 0, 0.2432, 0.0947], ["F", "8l", 0, 0.2476, 0.3009]], "relaxed_in": "r²SCAN", "starting_structure": "a calculated one, made by putting other elements into a structure from the Materials Project or the Crystallography Open Database and relaxing it with the learned potential PET-OMat"}, "ground_state": {"method": "r²SCAN", "program": "our DFT code", "energy_above_hull_meV_per_atom": 9, "magnetic_order": "ferromagnetic", "kind_of_order_is_decided_in_this_method": false}, "notes_on_the_results": {"notes": ["The rest of the states lies in shells that aren't named, such as most elements' outer s, or in no orbital, as between the atoms. At the conduction-band bottom it is so large that the named shells are a poor description. Most metals' empty p shells aren't projected on, so their neighbours' counts and shares take in part of that weight.", "The remaining notes are on the crystal's structure and ground state.", "The magnetic order is undecided, since the lowest states are too close to rank with confidence.", "The gap depends on the order: in r²SCAN and on the same k-points, another state, with opposed spins and no net moment, has a gap that is 0.14 eV wider."]}, "run_times": {"this_property": ["Our DFT code, r²SCAN single point with density of states, 2 runs (15 atoms, 8×8×8 k-mesh, 14×14×14 k-mesh for the density of states, spin-polarised): 2.3 to 2.8 min each on 16 vCPUs (AMD EPYC).", "Of these, the runs added for the analysis of the shells (methods run: r²SCAN) used 45 vCPU-minutes.", "Of these, the runs added for the analysis of the band edges (methods run: r²SCAN) used 37 vCPU-minutes.", "A calculation may also rest on runs that weren't added for it."]}}